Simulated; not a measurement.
{"formula": "Bi2InS4Cl", "space_group": "C2/m", "property": "large polarons", "method": {"name": "r²SCAN+rVV10, by Fröhlich's model and Feynman's solution of it, from the band masses, the Born charges and the vibrations at Γ, with the response to a field in r²SCAN", "program": "dft", "known_error": "In our tests on six simple semiconductors and halides, the electrons' coupling lay within 20% of the value that follows from measurements in five (listed by Devreese, arXiv:cond-mat/0004497) and was half of it in CuCl (whose measured phonon we took from memory), and holes, edges of d or f bands and compounds of Pb, Bi or Po weren't tested."}, "notes": ["Spin–orbit coupling is left out. Where an edge is made of the levels of Bi or In, other than s levels, it can change that carrier's mass severalfold, and the other values change with the mass.", "Masses are in electron masses, at the polar phonons' energy from each band edge, and α is the Fröhlich coupling. The model leaves out short-range forces, which can trap a carrier whatever its α.", "Here k is in the reciprocal vectors of the cell that is given.", "The remaining notes are on the crystal's structure and ground state.", "Without spin–orbit coupling, the gap in r²SCAN+rVV10 of a compound of Pb, Bi or Po can be far wider than the real one, as it is in PbTe and Bi₂Te₃.", "With spin–orbit coupling a gap in r²SCAN+rVV10 is usually too narrow, so it needn't be nearer the real one than the gap without."], "structure": {"cell": {"a": 12.382, "b": 3.908, "c": 8.47, "beta": 115.01}, "sites": [["Bi", "4i", 0.2035, 0, 0.7234], ["In", "2a", 0, 0, 0], ["S", "4i", 0.1623, 0, 0.3179], ["S", "4i", 0.3749, 0, 0.0549], ["Cl", "2d", 0, 0.5, 0.5]], "relaxed_in": "r²SCAN+rVV10", "starting_structure": "a calculated one from the Materials Project"}, "values": {"electron_frohlich_coupling": 1.01, "electron_polaron_binding_meV": 28, "electron_polaron_mass_m_e": 0.33, "hole_frohlich_coupling": null, "hole_polaron_binding_meV": null, "hole_polaron_mass_m_e": null, "mean_longitudinal_polar_phonon_meV": 28}, "ground_state": {"method": "r²SCAN+rVV10", "program": "dft", "energy_above_hull_meV_per_atom": 0, "magnetic_order": "none"}, "notes_on_the_results": {"notes": ["ε∞ is 9.07 and ε₀ is 39.3, and 1/ε∞ − 1/ε₀, as a mean over directions, is 0.0845. The longitudinal polar modes that screen most lie between 16 and 36 meV.", "Electrons, at a point near k = (0.36, 0, −0.4): the conductivity mass is 0.27, and α uses ⟨√m⟩² = 0.28. Summed over the polar modes, α is 1.01, and with a mean phonon of 28 meV the length √(ħ/2mω) is 22.1 Å. The polaron is bound by 28.4 meV, and its mass is 0.33.", "Holes, at a point near k = (0, 0.25, 0.5): the conductivity mass is 0.61, and α uses ⟨√m⟩² = 0.79. Summed over the polar modes, α is 1.71, and with a mean phonon of 27 meV the length √(ħ/2mω) is 13.3 Å. The polaron is bound by 48.1 meV, and its mass is 0.92. With the band's anisotropy, the coupling is taken to add to the polaron's mass as α = 2.10 would in a round band. By direction and band, the masses run from about 0.37 to 5.8 or more, so one mass stands for them only roughly. None of these numbers for the holes counts as a value, since in r²SCAN+rVV10 another valley at Γ, or a flat stretch of the band, lies within 0.05 eV of their edge, and the model leaves that out."]}, "run_times": {"this_property": ["r²SCAN+rVV10 finite-difference Γ-point phonons with their ground state (8 atoms, 108 k-points): 50 s on 16 vCPUs (AMD EPYC).", "r²SCAN DFPT permittivity and Born charges with their ground state (8 atoms, 108 k-points, further k-points of its own for the field's response): 46 s on 16 vCPUs (AMD EPYC).", "r²SCAN+rVV10 single point with band energies, 2 runs (8 atoms, 54 k-points, bands at 196 k-points): 8 to 16 s each on 16 vCPUs (AMD EPYC).", "r²SCAN+rVV10 single point with band energies, 3 runs (8 atoms, 54 k-points): from 5 s (bands at 24 k-points) to 10 s (bands at 40 k-points) on 4 vCPUs (AMD EPYC), summing to 21 s.", "Together these used 33 vCPU-minutes."]}}